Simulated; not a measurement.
{"formula": "Y4C2BiS", "space_group": "P-6m2", "property": "Bader charges", "method": {"name": "r²SCAN, with Bader's analysis of the density", "program": "our DFT code", "known_error": "In our tests on over 100 crystals, our DFT code's and VASP's mean charges of an element differed by 0.01 e in the median, and by about 0.3 e at most, in perchlorates, where our DFT code's match a calculation with all the electrons."}, "notes": ["Sites are numbered by element in the order of the structure's list, and are given only where an element's atoms differ by 0.05 e or more.", "A Bader charge is not an oxidation state: in a salt it's usually smaller, and in an alloy it also counts how the atoms share the space.", "Our own script averages the atoms' charges, and gives any maximum of the density on a bond between two like atoms of a non-metal or metalloid to those atoms.", "Electrons between the atoms, as in an electride, count as an atom's unless the density has a maximum there.", "The values leave out spin–orbit coupling."], "values": {"mean_charges_e": {"Y": 1.79, "C": -2.32, "Bi": -1.05, "S": -1.48}, "charges_of_unlike_sites_e": {"Y1": 1.86, "Y2": 1.72}, "mean_basin_volumes_Å3": {"Y": 15.1, "C": 21.1, "Bi": 38.7, "S": 26.9}}, "structure": {"cell": {"a": 3.701, "c": 14.169}, "sites": [["Y", "2g", 0, 0, 0.3681], ["Y", "2h", "1/3", "2/3", 0.1808], ["C", "2i", "2/3", "1/3", 0.2712], ["Bi", "1a", 0, 0, 0], ["S", "1d", "1/3", "2/3", 0.5]], "relaxed_in": "r²SCAN", "starting_structure": "a calculated one from the Open Quantum Materials Database"}, "ground_state": {"method": "r²SCAN", "program": "our DFT code", "energy_above_hull_meV_per_atom": 37, "magnetic_order": "none"}, "run_times": {"this_property": ["Our DFT code, r²SCAN single point with Bader charges (8 atoms, 676 k-points): 15 s on 4 vCPUs (AMD EPYC)."]}}